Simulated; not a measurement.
{"formula": "ScW2", "space_group": "Fd-3m", "property": "orbital make-up of the electronic states", "method": {"name": "r²SCAN, with Löwdin's projections of the states", "program": "our DFT code", "known_error": "In our tests on 61 crystals, our DFT code and VASP agreed within 0.05 eV on a centre and 1 point on a share nine times in ten, but another choice of orbitals often changes a share by 10 to 60% of itself, and typically moves a centre by 0.1 eV, or by 0.3 for an early metal's d and 0.7 for a metal's p."}, "notes": ["Our DFT code projects the states on free atoms' orbitals, made orthogonal by Löwdin's method, and our own script averages over energy, so counts and shares are approximate.", "A shell's centre is the mean energy of the middle 80% of its filled states, over all its element's atoms, and its marks are the means around their 10% and 90% points. Its count includes its share of the bonds, so a formally empty shell has one too.", "Energies are from the Fermi level, and states are counted down to −17 eV. A shell may have gaps between its marks, so its centre is a mean and needn't be a level. Weight in a distant band can pull a mark far out, and the centre too.", "Densities of states are of both spins, and are converged to about 5%, except beside narrow peaks and in dips. Those at the Fermi level are averaged over about 0.1 eV, so beside a steep edge they take in its tail.", "The rest of the states lies in shells that aren't named, such as most elements' outer s, or in no orbital, as between the atoms. Most metals' empty p shells aren't projected on, so their neighbours' counts and shares take in part of that weight.", "The d shell of Sc is wide enough to take in part of the neighbours' states, so its weight in the filled states and at the Fermi level can be too high.", "These states are calculated without spin–orbit coupling, which would split W 5d."], "structure": {"origin_choice": 2, "cell": {"a": 7.614}, "sites": [["Sc", "8a", 0.125, 0.125, 0.125], ["W", "16d", 0.5, 0.5, 0.5]], "relaxed_in": "r²SCAN", "starting_structure": "a calculated one from the Open Quantum Materials Database"}, "values": {"filled_shells": {"Sc 3d": {"electrons_per_atom": 1.8, "centre_eV": -1.24, "lower_mark_eV": -3.7, "upper_mark_eV": -0.1}, "W 5d": {"electrons_per_atom": 5.1, "centre_eV": -2.03, "lower_mark_eV": -3.9, "upper_mark_eV": -0.5}}, "states_at_the_fermi_level_per_eV_per_atom": 1.03, "mean_states_per_eV_per_atom_in_ranges_from_the_fermi_level": {"−1.5 to 0 eV": 1.22, "−0.3 to 0 eV": 1.26, "0 to 0.3 eV": 0.76, "0 to 1.5 eV": 0.51}, "shares_at_the_fermi_level_percent": {"W 5d": 48, "Sc 3d": 37, "the rest": 15}, "states_at_the_fermi_level_per_eV_per_atom_of_its_element": {"Sc 3d": 1.15, "W 5d": 0.74}}, "ground_state": {"method": "r²SCAN", "program": "our DFT code", "energy_above_hull_meV_per_atom": 86, "magnetic_order": "none"}, "notes_on_the_results": {"notes": ["Within 1.5 eV of the Fermi level the density of states, per eV and atom and averaged over about 0.1 eV, is highest (1.52) at −0.40 eV. It stays above half of that from −2.33 to +0.13 eV, which reaches beyond those 1.5 eV. Within 1.5 eV of the Fermi level it is lowest (0.36) at +0.70 eV."]}, "run_times": {"this_property": ["Our DFT code, r²SCAN single point with density of states (6 atoms, 8×8×8 k-mesh, 15×15×15 k-mesh for the density of states): 29 s on 4 vCPUs (Intel Xeon)."]}}